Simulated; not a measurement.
{"formula": "LiInHfBr6", "space_group": "P-31c", "property": "Bader charges", "method": {"name": "r²SCAN+rVV10, with Bader's analysis of the density", "program": "our DFT code", "known_error": "In our tests on over 100 crystals, our DFT code's and VASP's mean charges of an element differed by 0.01 e in the median, and by about 0.3 e at most, in perchlorates, where our DFT code's match a calculation with all the electrons."}, "notes": ["A Bader charge is not an oxidation state: in a salt it's usually smaller, and in an alloy it also counts how the atoms share the space.", "Our own script averages the atoms' charges, and gives any maximum of the density on a bond between two like atoms of a non-metal or metalloid to those atoms.", "The values leave out spin–orbit coupling.", "The remaining notes are on the crystal's structure and ground state.", "The gap of a halide in r²SCAN+rVV10 is typically 25 to 35% too narrow, by our tests."], "structure": {"cell": {"a": 6.917, "c": 13.691}, "sites": [["Li", "2c", "1/3", "2/3", 0.25], ["In", "2b", 0, 0, 0], ["Hf", "2d", "2/3", "1/3", 0.25], ["Br", "12i", 0.0105, 0.3779, 0.6387]], "relaxed_in": "r²SCAN+rVV10", "starting_structure": "a calculated one from the Alexandria database"}, "values": {"mean_charges_e": {"Li": 0.91, "In": 0.79, "Hf": 2.32, "Br": -0.67}, "mean_basin_volumes_Å3": {"Li": 3.8, "In": 30.4, "Hf": 12.6, "Br": 38.7}}, "ground_state": {"method": "r²SCAN+rVV10", "program": "our DFT code", "energy_above_hull_meV_per_atom": 41, "magnetic_order": "none"}, "run_times": {"this_property": ["Our DFT code, r²SCAN+rVV10 single point with Bader charges (18 atoms, 75 k-points): 23 s on 16 vCPUs (Intel Xeon)."]}}